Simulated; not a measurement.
{"formula": "Sr3Co2TaO9", "space_group": "C2", "property": "electronic permittivity and Born charges", "method": {"name": "HSE06 perturbation theory, with the ions held, on the structure from r²SCAN+U (U = 2.3 eV on Co), in its magnetic order", "program": "dft", "known_error": "In our tests of HSE06 on 15 magnetic insulators, beside four in which it gave no value or didn't finish, the electronic permittivity was typically 6% from the measured one, and no crystal's mean error was much over 10%, except in two compounds of Eu, whose values were 20 and 51% too high."}, "notes": ["The indices and the reflectance, at normal incidence, hold well below the gap and above the vibrations, and the polarisability is by Clausius and Mossotti's relation. A single permittivity is a mean over directions, and the single index and the reflectance follow from the mean electronic permittivity. The principal indices are listed lowest first, and the birefringence is their spread.", "Tensors have x along a and y in the plane of a and b, and a Born tensor is that of the atom at its site's listed position, with a row for each direction of the field. An element's sites are numbered in the structure's order.", "The structure's stability wasn't tested in HSE06.", "The values leave out spin–orbit coupling.", "The remaining notes are on the crystal's structure and ground state.", "In our tests on oxides, the gap in r²SCAN with a U missed measured ones by 0.5 eV on average, and was about as often too wide as too narrow.", "r²SCAN+U can choose the wrong magnetic order, or give one to a crystal that really has none.", "With a U, an order of the d orbitals can distort a crystal far more than it really does."], "caution": "Some of these results are doubtful; see the notes after them.", "structure": {"cell": {"a": 9.61, "b": 5.558, "c": 6.805, "beta": 90.55}, "sites": [["Sr", "2a", 0, 0, 0], ["Sr", "4c", 0.1655, 0.5024, 0.3239], ["Co", "4c", 0.1665, 0.5038, 0.8384], ["Ta", "2b", 0, 0.0072, 0.5], ["O", "2a", 0, 0.4853, 0], ["O", "4c", 0.082, 0.7702, 0.6728], ["O", "4c", 0.0845, 0.2717, 0.6658], ["O", "4c", 0.1673, 0.0115, 0.3359], ["O", "4c", 0.2496, 0.2043, 0.9936]], "relaxed_in": "r²SCAN+U (U = 2.3 eV on Co)", "starting_structure": "a calculated one from the Alexandria database"}, "values": {"electronic_permittivity": 7.91, "refractive_index": 2.81, "principal_refractive_indices": [2.386, 2.454, 3.467], "birefringence": 1.081, "reflectance_below_the_gap": 0.226, "electronic_polarisability_Å3_per_formula_unit": 30.2, "electronic_permittivity_tensor": [[10.4, 0, -2.65], [0, 5.69, 0], [-2.65, 0, 7.63]], "born_charges_e": [{"site": "Sr1", "mean": 2.55, "tensor": [[2.86, 0, 0.29], [0, 2.47, 0], [-0.04, 0, 2.31]]}, {"site": "Sr2", "mean": 2.56, "tensor": [[2.45, -0.33, -0.07], [-0.1, 2.52, 0.3], [0.01, -0.09, 2.7]]}, {"site": "Co", "mean": 3.83, "tensor": [[3.46, -0.74, 2.33], [0.25, 4.67, 0.31], [0.84, 0.88, 3.37]]}, {"site": "Ta", "mean": 8.84, "tensor": [[8.79, 0, -2.9], [0, 7.57, 0], [-0.43, 0, 10.14]]}, {"site": "O1", "mean": 1.02, "tensor": [[3.58, 0, -3.2], [0, -1.23, 0], [-2.86, 0, 0.7]]}, {"site": "O2", "mean": -2.83, "tensor": [[-2.15, 0.62, -0.4], [0.85, -3.24, 1.37], [-0.78, 1.32, -3.1]]}, {"site": "O3", "mean": -3.15, "tensor": [[-1.62, 0.71, 0.38], [-0.88, -3.61, -1.34], [-1.58, -2.73, -4.23]]}, {"site": "O4", "mean": -4.05, "tensor": [[-6.29, -0.11, 3.44], [0.14, -1.78, -0.21], [3.02, -0.05, -4.09]]}, {"site": "O5", "mean": -2.55, "tensor": [[-3.47, 2.9, -2.76], [0.79, -2.98, 1.01], [0.16, -0.51, -1.21]]}]}, "ground_state": {"method": "r²SCAN+U", "program": "dft", "energy_above_hull_meV_per_atom": 34, "magnetic_order": "antiferromagnetic"}, "notes_on_the_results": {"notes": ["Where the gap without exact exchange is narrow or closed, as it is here, HSE06's electronic permittivity can be far off.", "In HSE06, a Born charge on O is over +5 e in one direction, as in very few of our runs. So the electrons may be near an instability, and these values far off.", "The remaining notes are on the crystal's structure and ground state.", "The crystal's relaxation began in space group P-3m1 with 15 atoms in the primitive cell, and didn't keep that symmetry."]}, "run_times": {"this_property": ["HSE06 single point (30 atoms, 24 k-points, spin-polarised): 11 min on 16 vCPUs (Intel Xeon).", "HSE06 DFPT permittivity and Born charges with their ground state (30 atoms, 24 k-points, further k-points of its own for the field's response, spin-polarised): 2.1 h on 32 vCPUs (Intel Xeon).", "Together these used 70 vCPU-hours."]}}